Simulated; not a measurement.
{"formula": "BaSr2I6", "space_group": "C2/m", "property": "Bader charges", "method": {"name": "r²SCAN+rVV10, with Bader's analysis of the density", "program": "our DFT code", "known_error": "In our tests on over 100 crystals, our DFT code's and VASP's mean charges of an element differed by 0.01 e in the median, and by about 0.3 e at most, in perchlorates, where our DFT code's match a calculation with all the electrons."}, "notes": ["A Bader charge is not an oxidation state: in a salt it's usually smaller, and in an alloy it also counts how the atoms share the space.", "Our own script averages the atoms' charges, and gives any maximum of the density on a bond between two like atoms of a non-metal or metalloid to those atoms.", "The values leave out spin–orbit coupling.", "The remaining notes are on the crystal's structure and ground state.", "The gap of a halide in r²SCAN+rVV10 is typically 25 to 35% too narrow, by our tests.", "With spin–orbit coupling a gap in r²SCAN+rVV10 is usually too narrow, so it needn't be nearer the real one than the gap without."], "values": {"mean_charges_e": {"Ba": 1.5, "Sr": 1.55, "I": -0.77}, "mean_basin_volumes_Å3": {"Ba": 29.5, "Sr": 20.8, "I": 57.1}}, "structure": {"cell": {"a": 19.572, "b": 4.892, "c": 8.907, "beta": 94.04}, "sites": [["Ba", "2a", 0, 0, 0], ["Sr", "4i", 0.3326, 0, 0.657], ["I", "4i", 0.1652, 0, 0.5929], ["I", "4i", 0.1741, 0, 0.0962], ["I", "4i", 0.4991, 0, 0.7316]], "relaxed_in": "r²SCAN+rVV10", "starting_structure": "a calculated one from the Alexandria database"}, "ground_state": {"method": "r²SCAN+rVV10", "program": "our DFT code", "energy_above_hull_meV_per_atom": 47, "magnetic_order": "none"}, "notes_on_the_results": {"notes": ["The basins leave out 3% of the cell, where the density is under 0.001 electrons per bohr³.", "The remaining notes are on the crystal's structure and ground state.", "Another structure of this formula, one from the Materials Project in space group C2/c, lies 17 meV per atom below the crystal."]}, "run_times": {"this_property": ["Our DFT code, r²SCAN+rVV10 single point with Bader charges (9 atoms, 120 k-points): 27 s on 16 vCPUs (Intel Xeon)."]}}